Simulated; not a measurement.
{"material": "Cmcm Zr₃AlN(001) on P6₃/mmc Dy(10-11)", "family": "joints between two conductors", "design": {"substrate": "Dy", "film": "Zr3AlN", "fit": 1}, "method": "One abrupt interface between two stoichiometric slabs in vacuum, at 0 K, with the film strained to the substrate. Indices are on the axes of each space group's standard setting. Each crystal was relaxed beforehand in r²SCAN+rVV10 in VASP. The learned potential PET-MAD ranked its faces and endings, and with D3 chose the arrangement, and but for magnetic metals and some other magnets set the film's thinning and inner displacements and each slab's far face, which DFT holds as they are. r²SCAN+rVV10 in our DFT code (PAW, 480 eV, dipole correction) relaxed up to 6 Å on each side of the interface, and the same atoms of each slab alone, for up to three pairs of endings. The values are those of the pair with the highest work of separation less the cost of its two cuts, which is the potential's less what the bare slabs gain in DFT.", "check_against_measurements": {"summary": "The works were compared with published values for 30 pairs. The 6 pairs of solid elements, whose values rest on estimated surface energies, were 0.27 J/m² off (root mean square), but the 24 of a metal on a carbide, nitride or boride, mostly measured as liquid drops and then raised by 28% (the median by which the solid metals' calculated surface energies exceed their liquids' measured surface tensions), were 1.3 J/m² too high on average, and their differences hardly beat predicting none (1.15 against 1.26 J/m²). The work functions of 41 faces, nearly all of elements, were 0.31 eV off, and 0.11 eV too low on average. Works between other compounds, and the distance, are unchecked. About a fifth of the library was added after this comparison: most of its magnets, ordered alloys and semimetals, every crystal of over 24 atoms, and those with Pr, Nd or a noble gas.", "properties": {"work of separation": {"bar": "missed, with an error in a change of 1.18 J/m², against a bar of 0.45 and 1.44 for predicting no change", "least_change_taken_as_resolved": "1.45 J/m²"}, "contact potential": {"bar": "missed, with an error in a change of 0.41 eV, against a bar of 0.30 and 0.82 for predicting no change", "least_change_taken_as_resolved": "0.45 eV"}}}, "known_limit": "Where our DFT code holds a lanthanide's 4f shell in the core, it uses pslibrary's PAW files with an added f projector. That projector was set by agreement with VASP, so a repeat in VASP isn't wholly independent.", "warnings": ["The 4f electrons of Dy are held in the core, as for a trivalent atom, by pslibrary's PAW files with an added f projector that was set by agreement with VASP.", "Nothing tests how far the two crystals would react in time, or whether this interface could be grown. Other faces, endings or oxygen contents can give very different values."], "substrate": {"formula": "Dy", "space_group": "P6_3/mmc", "lattice_lengths_A": [3.62, 3.62, 5.563], "face": "(10-11)", "cells_in_the_ending": 1, "outer_planes_before_relaxing": "Dy, Dy at 0.5 Å, Dy at 2.7 Å", "bare_work_function_eV": 3.27}, "film": {"formula": "Zr3AlN", "space_group": "Cmcm", "lattice_lengths_A": [3.361, 11.527, 8.983], "face": "(001)", "cells_in_the_ending": 1, "outer_planes_before_relaxing": "ZrAl, Zr at 1.9 Å, N at 2.2 Å, Zr at 2.6 Å", "on_the_relaxed_bare_face": "each element's outermost atom lies at a depth of 0.0 Å for Al, 0.2 Å for Zr and 2.3 Å for N", "note": "The lattice lengths are the unstrained crystal's, and the bare levels the strained film's.", "bare_work_function_eV": 3.91}, "fit": "6 cells of Zr₃AlN(001) on 5 of Dy(10-11), with [100] along [2-1-1-3], in 115.6 Å² and 140 atoms; the film is strained by +0.7% and −1.3% in the plane and +0.3% along its normal", "values": {"work_of_separation_J_per_m2": 2.62, "shortest_distance_across_A": 2.96, "contact_potential_eV": 0.64}, "standard_errors": {"work_of_separation_J_per_m2": 0.01, "contact_potential_eV": 0.16, "shortest_distance_across_A": 0.26}, "definitions": {"work_of_separation_J_per_m2": "The energy to part the interface into two relaxed slabs, with the film still strained.", "shortest_distance_across_A": "The shortest distance between an atom of the substrate and one of the film.", "contact_potential_eV": "The film's work function less the substrate's, on the bare faces that join.", "standard_errors": "Rough allowances for tied endings, a field in a slab, charge in r²SCAN's bands or a semimetal's gap on the k-mesh. They aren't statistical, and leave out the method's own error."}, "search": ["the learned potential PET-MAD, with D3's dispersion, relaxed 32 placings of 2 pairs of endings, and has a work of separation of 2.63 J/m² for this one", "Dy ends, before relaxing and in one cell of its face, in Dy, Dy at 0.5 Å, Dy at 2.7 Å", "Zr₃AlN ends, before relaxing and in one cell of its face, in ZrAl, Zr at 1.9 Å, N at 2.2 Å, Zr at 2.6 Å", "the potential has no spin, and was given Y in place of Dy"], "other_endings": ["in the same DFT with Zr₃AlN ending in Zr, N at 0.4 Å, Zr at 0.8 Å, ZrAl at 2.6 Å, which ranks 0.03 J/m² behind: contact potential +0.33 eV and work of separation 2.60 J/m², with a bare work function of 3.59 eV for Zr₃AlN and N–Dy nearest across (its joined cell's furthest atom, of Dy, moved 1.37 Å; less sure, for a rearranged joined cell)", "another pair of endings ties with the first, in this ranking or in the potential's alone, so its values could have come first"], "bonding": "shortest distance across 2.96 Å (Al–Dy, the film's atom first); contacts within 1.17 times their covalent radii and 0.7 Å of both atoms' shortest: Al–Dy 13.8 per nm² at 2.96–3.63 Å, Zr–Dy 14.7 per nm² at 3.11–3.77 Å", "structure": {"cell_A": [[1.81, 6.386, 0.0], [-16.289, 6.386, 0.0], [0.0, 0.0, 38.4]], "symbols": "Dy Dy Dy Dy Dy Dy Dy Dy Dy Dy Dy Dy Dy Dy Dy Dy Dy Dy Dy Dy Dy Dy Dy Dy Dy Dy Dy Dy Dy Dy Dy Dy Dy Dy Dy Dy Dy Dy Dy Dy Dy Dy Dy Dy Dy Dy Dy Dy Dy Dy Zr N Zr Zr Al Zr N Zr Zr Al Zr N Zr Zr Al Zr N Zr Zr Al Zr N Zr Zr Al Zr N Zr Zr Al Zr N Zr Zr Al Zr N Zr Zr Al Zr N Zr Zr Al Zr N Zr Zr Al Zr N Zr Zr Al Zr N Zr Zr Al Zr N Zr Zr Al Zr N Zr Zr Al Zr N Zr Zr Al Zr N Zr Zr Al Zr N Zr Zr Al Zr N Zr Zr Al", "substrate_atoms": 50, "positions_from_the_learned_potential_A": [[-12.67, 7.39, 6.51], [-12.67, 10.82, 6.95], [-10.86, 8.87, 9.13], [-12.67, 5.92, 9.61], [-12.67, 10.39, 11.95], [-10.86, 7.46, 12.41], [-12.69, 5.5, 14.72], [-12.68, 8.93, 15.11], [-10.89, 6.86, 17.43], [-10.78, 10.19, 17.76], [-9.05, 7.39, 6.51], [-10.86, 4.43, 6.95], [-7.24, 8.87, 9.13], [-9.05, 5.92, 9.61], [-9.05, 10.39, 11.95], [-7.24, 7.46, 12.41], [-8.99, 5.5, 14.79], [-9.02, 8.93, 15.14], [-7.44, 7.08, 17.93], [-8.92, 4.01, 18.11], [-5.43, 7.39, 6.51], [-7.24, 4.43, 6.95], [-5.43, 2.48, 9.13], [-5.43, 5.92, 9.61], [-7.24, 4.01, 11.95], [-3.62, 7.46, 12.41], [-5.45, 5.57, 14.65], [-5.47, 8.93, 15.12], [-3.69, 7.25, 17.5], [-5.47, 4.3, 17.68], [0.0, 1.0, 6.51], [-0.0, 4.43, 6.95], [-14.48, 8.87, 9.13], [-14.48, 12.31, 9.61], [0.0, 4.01, 11.95], [-14.48, 7.46, 12.41], [-14.47, 11.95, 14.81], [0.01, 2.59, 15.28], [-14.3, 7.08, 17.81], [-14.2, 10.5, 17.94], [-1.81, 7.39, 6.51], [-3.62, 4.43, 6.95], [-1.81, 2.48, 9.13], [-1.81, 5.92, 9.61], [-3.62, 4.01, 11.95], [-1.81, 1.07, 12.41], [-1.84, 5.52, 14.82], [-3.61, 2.56, 15.14], [-0.05, 6.9, 17.7], [-2.06, 3.95, 18.13], [-4.49, 7.96, 31.89], [-9.63, 5.97, 31.67], [-7.73, 7.16, 31.22], [-4.02, 6.1, 29.34], [-5.83, 8.34, 29.39], [-7.66, 7.14, 27.49], [-9.53, 5.95, 27.11], [-4.47, 7.95, 26.73], [-8.14, 9.0, 24.85], [-6.32, 6.75, 24.84], [-4.48, 7.95, 22.93], [-9.53, 5.95, 22.62], [-7.65, 7.14, 22.19], [-3.95, 5.98, 20.44], [-5.7, 8.4, 20.17], [-11.42, 4.76, 31.89], [-14.76, 9.17, 31.67], [-12.86, 10.35, 31.22], [-9.14, 9.29, 29.34], [-12.77, 5.15, 29.39], [-12.79, 10.33, 27.49], [-14.66, 9.14, 27.11], [-11.41, 4.76, 26.73], [-13.21, 12.18, 24.89], [-11.43, 9.94, 24.84], [-11.43, 4.77, 22.93], [-14.66, 9.16, 22.69], [-12.78, 10.34, 22.19], [-9.2, 9.25, 20.43], [-12.9, 5.4, 20.2], [-5.39, 4.76, 31.89], [-8.72, 9.17, 31.67], [-8.64, 3.96, 31.22], [-4.92, 2.9, 29.34], [-6.74, 5.15, 29.39], [-8.57, 3.95, 27.49], [-8.63, 9.14, 27.11], [-5.37, 4.76, 26.73], [-9.04, 5.81, 24.85], [-7.23, 3.56, 24.84], [-5.38, 4.74, 22.94], [-8.64, 9.14, 22.6], [-8.59, 3.94, 22.23], [-4.69, 2.83, 20.44], [-6.79, 5.08, 20.29], [-0.26, 1.57, 31.89], [-3.6, 5.97, 31.67], [-1.7, 7.16, 31.22], [-14.27, 12.48, 29.34], [-1.61, 1.96, 29.39], [-1.63, 7.14, 27.49], [-3.5, 5.95, 27.11], [-0.24, 1.57, 26.73], [-3.91, 2.62, 24.88], [-0.31, 6.75, 24.91], [-0.24, 1.57, 23.08], [-3.51, 5.94, 22.65], [-1.63, 7.13, 22.37], [-14.24, 12.53, 20.54], [-1.74, 1.88, 20.43], [-10.52, 7.96, 31.89], [-13.85, 12.36, 31.67], [-13.77, 7.16, 31.22], [-10.05, 6.1, 29.34], [-11.87, 8.34, 29.39], [-13.7, 7.14, 27.49], [-13.76, 12.33, 27.11], [-10.5, 7.95, 26.73], [-14.12, 9.0, 24.88], [-12.33, 6.75, 24.86], [-10.53, 7.96, 22.93], [-13.75, 12.34, 22.7], [-13.69, 7.17, 22.28], [-10.06, 6.11, 20.46], [-12.14, 8.37, 20.04], [0.64, 4.76, 31.89], [-4.5, 2.78, 31.67], [-2.61, 3.96, 31.22], [-15.18, 9.29, 29.34], [-0.71, 5.15, 29.39], [-2.54, 3.95, 27.49], [-4.4, 2.76, 27.11], [0.66, 4.76, 26.73], [-3.02, 5.8, 24.88], [-1.22, 3.58, 24.9], [0.67, 4.76, 23.05], [-4.41, 2.75, 22.66], [-2.49, 3.94, 22.27], [-15.33, 9.25, 20.56], [-0.69, 5.3, 20.4]], "relaxed_positions_A": [[-12.67, 7.39, 6.51], [-12.67, 10.82, 6.95], [-10.86, 8.87, 9.13], [-12.67, 5.92, 9.61], [-12.67, 10.39, 11.95], [-10.86, 7.46, 12.41], [-12.7, 5.51, 14.69], [-12.68, 8.93, 15.07], [-10.88, 6.81, 17.34], [-10.73, 10.14, 17.64], [-9.05, 7.39, 6.51], [-10.86, 4.43, 6.95], [-7.24, 8.87, 9.13], [-9.05, 5.92, 9.61], [-9.05, 10.39, 11.95], [-7.24, 7.46, 12.41], [-8.99, 5.53, 14.75], [-8.99, 8.96, 15.08], [-7.47, 7.09, 17.82], [-8.89, 4.01, 18.06], [-5.43, 7.39, 6.51], [-7.24, 4.43, 6.95], [-5.43, 2.48, 9.13], [-5.43, 5.92, 9.61], [-7.24, 4.01, 11.95], [-3.62, 7.46, 12.41], [-5.45, 5.6, 14.61], [-5.47, 8.91, 15.08], [-3.72, 7.25, 17.45], [-5.51, 4.32, 17.57], [0.0, 1.0, 6.51], [-0.0, 4.43, 6.95], [-14.48, 8.87, 9.13], [-14.48, 12.31, 9.61], [0.0, 4.01, 11.95], [-14.48, 7.46, 12.41], [-14.46, 11.98, 14.75], [0.03, 2.6, 15.27], [-14.23, 7.13, 17.74], [-14.13, 10.56, 17.85], [-1.81, 7.39, 6.51], [-3.62, 4.43, 6.95], [-1.81, 2.48, 9.13], [-1.81, 5.92, 9.61], [-3.62, 4.01, 11.95], [-1.81, 1.07, 12.41], [-1.84, 5.52, 14.81], [-3.62, 2.55, 15.12], [-0.09, 6.9, 17.64], [-2.08, 3.95, 18.05], [-4.5, 7.98, 31.8], [-9.64, 6.0, 31.58], [-7.75, 7.18, 31.13], [-4.03, 6.12, 29.24], [-5.85, 8.37, 29.29], [-7.68, 7.16, 27.4], [-9.55, 5.97, 27.02], [-4.48, 7.98, 26.64], [-8.17, 9.03, 24.75], [-6.35, 6.79, 24.75], [-4.48, 7.98, 22.85], [-9.53, 5.97, 22.51], [-7.65, 7.16, 22.11], [-3.94, 6.0, 20.32], [-5.7, 8.41, 20.11], [-11.44, 4.79, 31.8], [-14.77, 9.19, 31.58], [-12.88, 10.38, 31.13], [-9.16, 9.32, 29.24], [-12.79, 5.18, 29.29], [-12.81, 10.36, 27.4], [-14.68, 9.17, 27.02], [-11.42, 4.78, 26.64], [-13.24, 12.21, 24.79], [-11.45, 9.97, 24.74], [-11.44, 4.79, 22.83], [-14.67, 9.18, 22.57], [-12.79, 10.36, 22.11], [-9.23, 9.3, 20.32], [-12.91, 5.34, 20.11], [-5.4, 4.79, 31.8], [-8.74, 9.19, 31.58], [-8.65, 3.99, 31.13], [-4.93, 2.93, 29.24], [-6.75, 5.18, 29.29], [-8.58, 3.97, 27.4], [-8.64, 9.17, 27.02], [-5.39, 4.78, 26.64], [-9.07, 5.84, 24.75], [-7.25, 3.58, 24.76], [-5.38, 4.78, 22.86], [-8.64, 9.17, 22.5], [-8.59, 3.97, 22.14], [-4.71, 2.9, 20.31], [-6.77, 5.11, 20.2], [-0.28, 1.6, 31.8], [-3.61, 6.0, 31.58], [-1.71, 7.18, 31.13], [-14.29, 12.51, 29.24], [-1.62, 1.98, 29.29], [-1.65, 7.16, 27.4], [-3.51, 5.97, 27.02], [-0.26, 1.59, 26.64], [-3.93, 2.64, 24.78], [-0.33, 6.78, 24.81], [-0.24, 1.59, 22.97], [-3.52, 5.97, 22.55], [-1.64, 7.16, 22.27], [-14.27, 12.57, 20.4], [-1.73, 1.91, 20.35], [-10.53, 7.98, 31.8], [-13.87, 12.39, 31.58], [-13.78, 7.18, 31.13], [-10.06, 6.12, 29.24], [-11.88, 8.37, 29.29], [-13.71, 7.16, 27.4], [-13.77, 12.36, 27.02], [-10.51, 7.98, 26.64], [-14.15, 9.02, 24.78], [-12.35, 6.78, 24.76], [-10.52, 7.98, 22.82], [-13.76, 12.36, 22.59], [-13.69, 7.19, 22.17], [-10.11, 6.15, 20.34], [-12.12, 8.41, 19.97], [0.63, 4.79, 31.8], [-4.51, 2.81, 31.58], [-2.62, 3.99, 31.13], [-15.19, 9.32, 29.24], [-0.72, 5.18, 29.29], [-2.55, 3.97, 27.4], [-4.42, 2.78, 27.02], [0.65, 4.78, 26.64], [-3.04, 5.84, 24.78], [-1.23, 3.6, 24.8], [0.67, 4.78, 22.94], [-4.42, 2.79, 22.56], [-2.49, 3.97, 22.17], [-15.36, 9.29, 20.41], [-0.69, 5.33, 20.31]], "largest_force_eV_per_A": 0.044}, "run_times": ["structure search with the learned potential PET-MAD and D3 (140 atoms): 175 s on 16 vCPUs (Intel Xeon).", "r²SCAN+rVV10 relaxation of a slab in our DFT code, 4 runs (50 to 140 atoms): 108 to 936 s each on 16 vCPUs (AMD EPYC, Intel Xeon).", "r²SCAN+rVV10 single point of a slab in our DFT code, 5 runs (50 to 140 atoms): 62 to 508 s each on 16 vCPUs (AMD EPYC, Intel Xeon).", "r²SCAN+rVV10 relaxation of a slab in our DFT code (140 atoms): 2,503 s on 16 vCPUs (Intel Xeon)."]}